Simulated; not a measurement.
{"series": "Rh(cyclo[C(CHCH3)CHCHCHCH])(cod)* (cod is 1,5-cyclooctadiene, C8H12), on the clean faces of conductors", "what_changes": "the face", "about": "These values are gathered from the members' own records, and the series may have further members that aren't given here. A pair of members is compared in the methods that have both. The methods disagree on it if two put it in opposite orders, each by more than any stated margin, and it's otherwise too close to tell if one is within that margin. Signs are counted likewise. A percentage is null where the mean size is within the margin. Agreement between methods doesn't show that they're right.", "quantities": [{"quantity": "the energy of Rh(solid) + 15 CH4(g) → Rh(cyclo[C(CHCH3)CHCHCHCH])(cod)* + 20 H2(g), in eV", "methods_and_checks": ["Plane-wave PAW DFT. rev-vdW-DF2 made the structures and vibrations, from starts that learned potentials proposed, and r²SCAN+rVV10, optB88-vdW and RPBE are single points on those structures. optB88-vdW is close kin to rev-vdW-DF2, so their agreement shows little, and RPBE has no dispersion, so it binds large fragments too weakly. A star marks what is adsorbed. Each fragment is alone in its cell on a clean face, where a film that grows is crowded and rough. Energies are electronic, with no zero-point energy unless they say so. Against 9 binding energies of H, O and small molecules on Ru, Rh and Ir, derived from measurements, the mean absolute error was 0.33 eV (29% of the mean size) in rev-vdW-DF2, 0.49 (43%) in r²SCAN+rVV10, 0.33 (29%) in optB88-vdW and 0.29 (25%) in RPBE. In rev-vdW-DF2, all of them were too strong. RPBE's error is mostly that of NH₃ and two alkanes, which it binds too weakly or not at all. In rev-vdW-DF2, 7 differences between them of over 0.2 eV (0.61 on average) were 25% off, and 100% had the right sign. So rev-vdW-DF2 missed our pass mark (0.2 eV and 25%, with differences under 50% off and 85% right in sign). Trends between faces are barely tested. No measured case had a halogen, a precursor or a large ligand, or was on Mo or a compound. In all 26 whole reactions that were checked against tabulated enthalpies (of metal halides, carbonyls and RuO₄), all four methods put the way from the gaseous precursor to the film too far uphill, by a mean 1.6 to 1.9 eV a molecule (47% to 57% of the mean size). Their spread doesn't show this error, and how it's shared among the steps is unknown."], "members": [{"member": "Rh(100)", "note": "It has a ring that lies on the slab, and holds its Rh by only one carbon, so it's well on the way to splitting. In DFT 2 of its 5 starts didn't stay whole, and the lowest of those became Rh(cod)* + cyclo[C(CHCH3)CHCHCHCH]*, so this minimum may be a high and short-lived one, whose energy is no guide to how strongly the face binds it.", "rev-vdW-DF2": 11.51, "r²SCAN+rVV10": 12.69, "optB88-vdW": 11.59, "RPBE": 17.35}, {"member": "Rh(111)", "note": "It has a ring that lies on the slab, and holds its Rh by only one carbon, so it's well on the way to splitting. In DFT 2 of its 5 starts didn't stay whole, and the lowest of those became Rh(cod)* + cyclo[C(CHCH3)CHCHCHCH]*, so this minimum may be a high and short-lived one, whose energy is no guide to how strongly the face binds it.", "rev-vdW-DF2": 12.08, "r²SCAN+rVV10": 13.43, "optB88-vdW": 12.04, "RPBE": 17.54}, {"member": "Rh(211)", "note": "It is 0.89 eV higher in rev-vdW-DF2 in the lowest pose found with no bond past the usual limit. It has a ring that lies on the slab, and holds its Rh by only one carbon, so it's well on the way to splitting. In DFT 1 of its 5 starts didn't stay whole, and the lowest of those became Rh(cod)* + cyclo[C(CHCH3)CHCHCHCH]*, so this minimum may be a high and short-lived one, whose energy is no guide to how strongly the face binds it.", "rev-vdW-DF2": 11.18, "r²SCAN+rVV10": 12.33, "optB88-vdW": 11.27, "RPBE": 16.91}], "agreement": {"margin": 0.05, "all methods but RPBE": {"on_each_member's_sign": {"agree": 3, "disagree": 0}, "on_each_pair's_order": {"agree": 3, "disagree": 0}}, "all methods": {"on_each_member's_sign": {"agree": 3, "disagree": 0}, "on_each_pair's_order": {"agree": 3, "disagree": 0}}, "r²SCAN+rVV10 against rev-vdW-DF2": {"on_each_member's_sign": {"agree": 3, "disagree": 0}, "on_each_pair's_order": {"agree": 3, "disagree": 0}, "mean_difference": 1.23, "mean_absolute_difference_as_percent_of_the_mean_size": 10.6, "mean_absolute_difference_in_changes_between_members_as_percent_of_their_mean_size": 22.2}, "optB88-vdW against rev-vdW-DF2": {"on_each_member's_sign": {"agree": 3, "disagree": 0}, "on_each_pair's_order": {"agree": 3, "disagree": 0}, "mean_difference": 0.0433, "mean_absolute_difference_as_percent_of_the_mean_size": 0.6, "mean_absolute_difference_in_changes_between_members_as_percent_of_their_mean_size": 14.4}, "RPBE against rev-vdW-DF2": {"on_each_member's_sign": {"agree": 3, "disagree": 0}, "on_each_pair's_order": {"agree": 3, "disagree": 0}, "mean_difference": 5.68, "mean_absolute_difference_as_percent_of_the_mean_size": 49.0, "mean_absolute_difference_in_changes_between_members_as_percent_of_their_mean_size": 42.2}}}]}